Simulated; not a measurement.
{"subject": "A step of wet etching: the Si–N bond of Si(NHSiH₃)(OH)₂–NHSiH₃, attacked in water by H₃PO₄, with 3 further water molecules", "context": "The cluster is a free molecule that stands for one site of silicon nitride, with no lattice to hold it. The etchant is met in hot phosphoric acid. Clusters and etchants are crossed systematically, so this needn't be a workable etch, and one step's rate isn't a film's etch rate.", "cluster_smiles": "O[Si:1](O)(N[SiH3])[NH:2][SiH3]", "etchant_smiles": "[OH:3]P(O)(O)=O", "numbered_atoms": "1 is the centre, 2 leaves it, and 3 or an atom like it attacks. Protons on N, O, S and halogens are free to move, so the names are of the starting forms.", "total_charge": 0, "method": {"search": "A learned potential (OrbMol-v2), with a correction for the solvent that we fitted to DFT, searched at random for the complexes, intermediates and saddles, with protons passing directly or by way of the other molecules. It kept only paths on which the named etchant breaks the named bond, though a water may bind the centre too, and which leave the cluster's other bonds whole. So an attack by another of the molecules, on another bond or on a capping group may be faster. Most of that search ran on a quicker network that we taught to copy the potential, which then refined the lowest. All structures are closed shells, so no path by way of radicals, or of the solid's own electrons and holes, was searched.", "structures_and_vibrations": "B3LYP-D4 in PySCF, in a C-PCM continuum of water with SMD's radii (but at least 2 Å for metals), then converged the lowest candidates, followed each saddle downhill to both its ends by relaxations in short steps, and gave the vibrations, by differences of its forces. Its basis is def2-SVP on H to F, and def2-TZVP on heavier atoms without the main groups' f functions, with diffuse functions on N, chalcogens and halogens. Every structure, vibration and energy here is from DFT or beyond. ", "energies": "Final energies are single points by PySCF, in the def2-TZVPD basis with density fitting, in SMD's continuum of water at 25 °C, with SMD18's radii for Br and I and at least 2 Å for each metal. Elements past Kr have def2's scalar-relativistic core potentials, and there is no other relativity, no spin–orbit coupling and no counterpoise correction. The second continuum is C-PCM, with 1.2 times the van der Waals radii (1.32 Å for H, and at least 2.4 Å for metals) and no surface tensions. The values in a vacuum are on the same structures. There most ions with two or more negative charges don't bind their last electrons, which only the basis holds in. CCSD(T) is a composite estimate of its basis limit in a vacuum, with ωB97M-V's solvation energy added: Hartree–Fock in quadruple zeta, MP2's correlation extrapolated from triple and quadruple zeta (both by PySCF), and Psi4's DLPNO-CCSD(T) less its local MP2 in triple zeta, with its normal cut-offs, but for a tight one on pairs and looser ones on triples. The bases are jun-cc-pV(n+d)Z for H, B to F and Al to Cl, cc-pwCVnZ for the d block, and aug-cc-pwCVnZ less its highest diffuse shell for the heavier p block, with core potentials from Cu on. The d block's outer cores and the heavier p block's d shells are correlated, and other cores are frozen. On 14 small reactions of ours, the local approximation was 0.014 eV (0.6% of their mean size) from canonical CCSD(T) on average, and at most 0.04 eV (3%), and bound every complex a little too weakly.", "charges_and_bond_orders": "Charges, Wiberg's bond orders (both in intrinsic atomic orbitals) and frontier levels are ωB97M-V's in SMD. Atoms are numbered by their lines in that point's own structure, and angles are in degrees.", "free_energies": "A free energy adds to each method's energy the zero-point and thermal terms of a rigid rotor and harmonic oscillator, with Grimme's free-rotor entropy for soft modes, at 1 mol/L. Each state is the lowest arrangement that was found for it, with no symmetry number or entropy of conformers, so values are for one bond. Changes of conformer and of hydrogen bonds, the moves of protons away from an intermediate's centre or within the reactants' and products' complexes, and a metal's uptake of water are all taken to be fast.", "barriers_and_rates": "The barrier is the largest rise in free energy along the path, from the separate reactants, their complex, or any intermediate that is reached before that rise's top. B3LYP-D4, with estimated thermal terms, judges which minima off the path are so reached. But where such a minimum seemed deep enough to raise the barrier, and its way in lay within about 30 kJ/mol of that top, ωB97M-V at 25 °C settles it for all methods. Every method's barrier is along the path that is lowest by ωB97M-V, which needn't be its own lowest. Rates are Eyring's, with no tunnelling or recrossing. The continuum is that of pure water at 25 °C at every temperature, which is a rough stand-in for a hot or concentrated bath, and its own entropy is counted in the energy. Bringing molecules together costs a gas's entropy here, so a barrier from the separate reactants probably grows too fast with temperature, by roughly 15 kJ/mol in 100 K, and these rates give no reliable activation energy."}, "known_errors": "These calculations missed their check against measurements, in every method. On 31 measured rates of molecules in water, ωB97M-V's barriers are 13 kJ/mol (17%) off on average, which is over a hundredfold in rate. It orders 49 of 53 clearly different pairs of molecules' rates rightly, but its differences are about as far off as the measured ones are large. Against 19 etch rates of Si, Ge and their compounds, each taken as one site's barrier, it's 27 kJ/mol (30%) off, and orders only 16 of 21 clear pairs rightly, so it doesn't predict selectivities. Its 22 activation energies are 30 kJ/mol (51%) too low on average. No molecule tested an oxidation, fluoride's attack on Si, or any bond of Si or Ge but Si–O, and nothing tested HfO₂, ZrO₂, a low-k film or any III–V compound but AlN. For Si–N bonds, ωB97M-V's barriers are 38 kJ/mol (40%) too low on average against six etch rates of silicon nitride, and they wrongly make it faster than silica in dilute HF. In our own tests, three new searches in place of the one, with an earlier and less thorough way of following them up, moved 102 barriers by 4 kJ/mol (6%) on average, 13 of them by over 10, and by at most 26. Converging and vibrating the structures again in a triple-zeta basis on every atom moved 21 smaller cases' barriers by 1.2 kJ/mol (1.4%) on average, and by at most 4. The forces leave out the grid's response. Adding it, on a finer grid, moved 34 structures' free energies by 0.3 kJ/mol on average (0.4% of a typical barrier), and by at most 3.", "separate_reactants": {"about": "The zero of every level is the cluster alone at 1 mol/L, and the etchant together with its waters at 1 mol/L, each in the continuum.", "cluster": {"centre": "Si2", "centre's_charge": 1.86, "centre's_neighbours": [{"atoms": "Si2–N6", "group": "NH(Si), which leaves", "length_ang": 1.708, "bond_order": 0.78, "charge": -1.21, "hydrogen_bonds_accepted": 0}, {"atoms": "Si2–O1", "group": "OH", "length_ang": 1.65, "bond_order": 0.75, "charge": -0.91, "hydrogen_bonds_accepted": 0, "angle_from_the_leaving_atom": 104}, {"atoms": "Si2–O3", "group": "OH", "length_ang": 1.652, "bond_order": 0.73, "charge": -0.91, "hydrogen_bonds_accepted": 0, "angle_from_the_leaving_atom": 115}, {"atoms": "Si2–N4", "group": "NH(Si)", "length_ang": 1.708, "bond_order": 0.77, "charge": -1.21, "hydrogen_bonds_accepted": 0, "angle_from_the_leaving_atom": 110}], "highest_filled_eV": -9.76, "lowest_empty_eV": 0.717}, "etchant_with_its_waters": {"molecules": "H₃PO₄ + 3 H₂O", "highest_filled_eV": -11.023, "imaginary_modes_counted_as_real_per_cm": ["14i"]}}, "mechanism": "associative: the centre takes a new group, and the bond breaks afterwards", "lowest_path_found": [{"point": "the reactants' complex", "molecules": "Si₃H₁₁N₂O₂⁺ + H₂PO₄⁻ + 3 H₂O", "free_energy_at_25_C_kJ_per_mol": {"ωB97M-V": 26.1, "PBE0-D3(BJ)": 13.3, "r²SCAN-D4": 13.6, "LC-ωPBE-D3(BJ)": 20.7, "ωB97M-V in C-PCM": 22.5}, "energy_without_thermal_terms_by_ωB97M-V_kJ_per_mol": -52.8, "centre": "Si2", "centre's_charge": 1.86, "centre's_neighbours": [{"atoms": "Si2–N6", "group": "NH₂(Si), which leaves", "length_ang": 1.841, "bond_order": 0.54, "charge": -0.97, "hydrogen_bonds_accepted": 0}, {"atoms": "Si2–O1", "group": "OH", "length_ang": 1.616, "bond_order": 0.83, "charge": -0.92, "hydrogen_bonds_accepted": 0, "angle_from_the_leaving_atom": 105}, {"atoms": "Si2–O3", "group": "OH", "length_ang": 1.62, "bond_order": 0.79, "charge": -0.91, "hydrogen_bonds_accepted": 1, "angle_from_the_leaving_atom": 104}, {"atoms": "Si2–N4", "group": "NH(Si)", "length_ang": 1.689, "bond_order": 0.83, "charge": -1.2, "hydrogen_bonds_accepted": 0, "angle_from_the_leaving_atom": 110}]}, {"point": "saddle 1", "what": "Between the two ends of its descents, Si2–O12 forms.", "unstable_mode_per_cm": "39i", "that_mode_mostly_changes": ["Si2–O12"], "free_energy_at_25_C_kJ_per_mol": {"ωB97M-V": 42.8, "PBE0-D3(BJ)": 41.2, "r²SCAN-D4": 36.3, "LC-ωPBE-D3(BJ)": 42.9, "ωB97M-V in C-PCM": 41.9}, "energy_without_thermal_terms_by_ωB97M-V_kJ_per_mol": -38.8, "centre": "Si2", "centre's_charge": 1.85, "centre's_neighbours": [{"atoms": "Si2–N6", "group": "NH₂(Si), which leaves", "length_ang": 1.868, "bond_order": 0.52, "charge": -0.94, "hydrogen_bonds_accepted": 0}, {"atoms": "Si2–O1", "group": "OH", "length_ang": 1.626, "bond_order": 0.8, "charge": -0.91, "hydrogen_bonds_accepted": 0, "angle_from_the_leaving_atom": 98}, {"atoms": "Si2–O3", "group": "OH", "length_ang": 1.615, "bond_order": 0.81, "charge": -0.92, "hydrogen_bonds_accepted": 0, "angle_from_the_leaving_atom": 97}, {"atoms": "Si2–N4", "group": "NH(Si)", "length_ang": 1.697, "bond_order": 0.8, "charge": -1.2, "hydrogen_bonds_accepted": 0, "angle_from_the_leaving_atom": 102}, {"atoms": "Si2–O12", "group": "O(P)", "length_ang": 2.723, "bond_order": 0.09, "charge": -1.02, "hydrogen_bonds_accepted": 1, "angle_from_the_leaving_atom": 178}]}, {"point": "intermediate 1", "what": "an adduct", "molecules": "Si₃H₁₃PN₂O₆ + 3 H₂O", "free_energy_at_25_C_kJ_per_mol": {"ωB97M-V": 1.2, "PBE0-D3(BJ)": 2.6, "r²SCAN-D4": -1.4, "LC-ωPBE-D3(BJ)": -1.0, "ωB97M-V in C-PCM": 5.5}, "energy_without_thermal_terms_by_ωB97M-V_kJ_per_mol": -86.1, "centre": "Si2", "centre's_charge": 1.79, "centre's_neighbours": [{"atoms": "Si2–N6", "group": "NH₂(Si), which leaves", "length_ang": 1.995, "bond_order": 0.41, "charge": -0.93, "hydrogen_bonds_accepted": 0}, {"atoms": "Si2–O1", "group": "OH", "length_ang": 1.668, "bond_order": 0.71, "charge": -0.91, "hydrogen_bonds_accepted": 0, "angle_from_the_leaving_atom": 86}, {"atoms": "Si2–O3", "group": "OH", "length_ang": 1.668, "bond_order": 0.72, "charge": -0.9, "hydrogen_bonds_accepted": 0, "angle_from_the_leaving_atom": 86}, {"atoms": "Si2–N4", "group": "NH(Si)", "length_ang": 1.74, "bond_order": 0.74, "charge": -1.17, "hydrogen_bonds_accepted": 1, "angle_from_the_leaving_atom": 91}, {"atoms": "Si2–O12", "group": "O(P)", "length_ang": 1.792, "bond_order": 0.5, "charge": -0.97, "hydrogen_bonds_accepted": 0, "angle_from_the_leaving_atom": 179}]}, {"point": "saddle 2", "what": "Between the two ends of its descents, Si2–N6 breaks.", "unstable_mode_per_cm": "103i", "that_mode_mostly_changes": ["Si2–N6"], "free_energy_at_25_C_kJ_per_mol": {"ωB97M-V": 17.5, "PBE0-D3(BJ)": 18.2, "r²SCAN-D4": 13.8, "LC-ωPBE-D3(BJ)": 19.4, "ωB97M-V in C-PCM": 12.3}, "energy_without_thermal_terms_by_ωB97M-V_kJ_per_mol": -57.5, "centre": "Si2", "centre's_charge": 1.84, "centre's_neighbours": [{"atoms": "Si2–N6", "group": "NH₂(Si), which leaves", "length_ang": 2.595, "bond_order": 0.14, "charge": -0.99, "hydrogen_bonds_accepted": 0}, {"atoms": "Si2–O1", "group": "OH", "length_ang": 1.647, "bond_order": 0.71, "charge": -0.89, "hydrogen_bonds_accepted": 1, "angle_from_the_leaving_atom": 81}, {"atoms": "Si2–O3", "group": "OH", "length_ang": 1.631, "bond_order": 0.79, "charge": -0.92, "hydrogen_bonds_accepted": 0, "angle_from_the_leaving_atom": 79}, {"atoms": "Si2–N4", "group": "NH(Si)", "length_ang": 1.699, "bond_order": 0.82, "charge": -1.18, "hydrogen_bonds_accepted": 0, "angle_from_the_leaving_atom": 82}, {"atoms": "Si2–O12", "group": "O(P)", "length_ang": 1.731, "bond_order": 0.56, "charge": -0.96, "hydrogen_bonds_accepted": 0, "angle_from_the_leaving_atom": 177}]}, {"point": "the products' complex", "molecules": "Si₂H₇PNO₆⁻ + SiH₆N⁺ + 3 H₂O", "free_energy_at_25_C_kJ_per_mol": {"ωB97M-V": -35.1, "PBE0-D3(BJ)": -41.9, "r²SCAN-D4": -44.4, "LC-ωPBE-D3(BJ)": -37.9, "ωB97M-V in C-PCM": -33.1}, "energy_without_thermal_terms_by_ωB97M-V_kJ_per_mol": -112.2, "centre": "Si2", "centre's_charge": 1.89, "centre's_neighbours": [{"atoms": "Si2–N6", "group": "NH₃(Si), which leaves", "length_ang": 4.259, "bond_order": 0, "charge": -0.8, "hydrogen_bonds_accepted": 0}, {"atoms": "Si2–O1", "group": "OH", "length_ang": 1.627, "bond_order": 0.78, "charge": -0.93, "hydrogen_bonds_accepted": 0}, {"atoms": "Si2–O3", "group": "OH", "length_ang": 1.631, "bond_order": 0.78, "charge": -0.93, "hydrogen_bonds_accepted": 0}, {"atoms": "Si2–N4", "group": "NH(Si)", "length_ang": 1.7, "bond_order": 0.79, "charge": -1.21, "hydrogen_bonds_accepted": 0}, {"atoms": "Si2–O12", "group": "O(P)", "length_ang": 1.658, "bond_order": 0.65, "charge": -0.99, "hydrogen_bonds_accepted": 0}]}], "barrier": {"at_25_C_kJ_per_mol": {"ωB97M-V": 42.8, "PBE0-D3(BJ)": 41.2, "r²SCAN-D4": 36.3, "LC-ωPBE-D3(BJ)": 42.9, "ωB97M-V in C-PCM": 41.9}, "range_over_the_methods_kJ_per_mol": 6.6, "that_range_as_percent_of_ωB97M-V's_barrier": 15, "by_ωB97M-V_it_runs": "from the separate reactants to saddle 1", "its_parts_by_ωB97M-V_kJ_per_mol": {"energy_in_a_vacuum": -51.4, "the_continuum": 12.6, "zero_point_energy": 18.4, "thermal_enthalpy": -6.4, "minus_T_times_entropy": 69.5}, "the_same_rise_by_the_structures'_B3LYP-D4_kJ_per_mol": 37.5}, "rates": [{"celsius": 25, "barrier_by_ωB97M-V_kJ_per_mol": 42.8, "log10_of_the_rate_per_second_with_1_mol_per_L_of_etchant": {"ωB97M-V": 5.3, "PBE0-D3(BJ)": 5.6, "r²SCAN-D4": 6.4, "LC-ωPBE-D3(BJ)": 5.3, "ωB97M-V in C-PCM": 5.5}, "log10_of_the_dilute_rate_constant_from_the_separate_reactants_by_ωB97M-V_L_per_mol_s": 5.3}, {"celsius": 80, "barrier_by_ωB97M-V_kJ_per_mol": 55.5, "log10_of_the_rate_per_second_with_1_mol_per_L_of_etchant": {"ωB97M-V": 4.7, "PBE0-D3(BJ)": 4.9, "r²SCAN-D4": 5.6, "LC-ωPBE-D3(BJ)": 4.6, "ωB97M-V in C-PCM": 4.8}}, {"celsius": 160, "barrier_by_ωB97M-V_kJ_per_mol": 74.0, "log10_of_the_rate_per_second_with_1_mol_per_L_of_etchant": {"ωB97M-V": 4.0, "PBE0-D3(BJ)": 4.2, "r²SCAN-D4": 4.8, "LC-ωPBE-D3(BJ)": 4.0, "ωB97M-V in C-PCM": 4.1}}], "net_reaction": {"about": "That bond's reaction with the neutral reagent, between separate molecules in the continuum with no explicit water, each at 1 mol/L but for water, which is pure. Against eight measured equilibria, ωB97M-V's net reactions are 28 kJ/mol (109%) too favourable for the four in which HF replaces a borate's OH, and 6 (47%) off on average for the rest.", "smiles": "O=P(O)(O)O + O[Si](O)(N[SiH3])N[SiH3] >> N[SiH3] + O=P(O)(O)O[Si](O)(O)N[SiH3]", "free_energy_at_25_C_kJ_per_mol": {"ωB97M-V": -31.6, "PBE0-D3(BJ)": -29.2, "r²SCAN-D4": -33.1, "LC-ωPBE-D3(BJ)": -29.5, "CCSD(T)": -31.8, "ωB97M-V in C-PCM": -36.4}, "energy_without_thermal_terms_by_ωB97M-V_kJ_per_mol": -40.6}, "other_saddles_or_held_points": {"about": "These are the structures' own B3LYP-D4 energies, with no thermal terms, above the reactants' complex. None is on the paths above.", "list": [{"between": ["the products' complex", "an adduct"], "is_a_saddle": true, "energy_kJ_per_mol": 8.0, "changing_bonds_ang": ["Si–N 3.06"]}, {"between": ["intermediate 1", "an adduct"], "is_a_saddle": true, "energy_kJ_per_mol": 22.1, "changing_bonds_ang": ["N–H 1.41", "O–H 1.14", "O–H 1.04", "O–H 1.50"]}, {"between": ["an adduct", "an adduct"], "is_a_saddle": true, "energy_kJ_per_mol": 23.2, "changing_bonds_ang": ["N–H 1.32", "O–H 1.21"]}, {"between": ["the reactants' complex", "an adduct"], "is_a_saddle": true, "energy_kJ_per_mol": 36.6, "changing_bonds_ang": ["Si–O 2.75"]}]}, "starts_in_the_search": 9568, "series": ["Si(OH)–NHSiH₃, with OH or NHSiH₃ on the centre, in which what changes is the number of NHSiH₃ groups on the centre", "Si(NHSiH₃)(OH)₂–NHSiH₃ with each etchant"], "structures_ang": {"the separate cluster": ["O 1.106 1.674 -1.715", "Si 0.167 0.816 -0.665", "O -0.962 1.800 0.033", "N 0.983 0.200 0.704", "Si 0.586 0.372 2.384", "N -0.464 -0.460 -1.607", "Si -0.858 -2.058 -1.063", "H 1.444 2.533 -1.421", "H -1.684 2.144 -0.513", "H 1.817 -0.357 0.514", "H -0.804 -0.066 2.664", "H 0.715 1.774 2.861", "H 1.528 -0.479 3.150", "H -0.614 -0.278 -2.601", "H -1.700 -2.701 -2.101", "H 0.344 -2.906 -0.843", "H -1.604 -2.008 0.219"], "the reactants' complex": ["O -1.157 1.624 1.101", "Si -0.218 1.428 -0.199", "O -0.571 0.183 -1.173", "N -0.134 2.847 -1.112", "Si -0.221 3.065 -2.841", "N 1.446 1.020 0.474", "Si 2.867 0.929 -0.681", "O 0.859 -1.925 -0.870", "P 0.961 -2.491 0.523", "O 1.098 -1.448 1.615", "O 2.234 -3.461 0.504", "O -0.223 -3.486 0.854", "O -3.081 -1.036 -0.993", "O -1.076 -0.419 2.808", "O -2.481 -2.328 1.355", "H -1.176 0.913 1.803", "H -0.033 -0.680 -1.101", "H -0.140 3.718 -0.576", "H -1.598 2.879 -3.364", "H 0.221 4.449 -3.131", "H 0.667 2.092 -3.519", "H 1.672 1.694 1.221", "H 3.767 -0.109 -0.146", "H 3.482 2.269 -0.663", "H 2.329 0.586 -2.006", "H 1.363 0.086 0.981", "H -0.232 -0.851 2.510", "H 2.443 -3.860 1.366", "H -2.248 -0.532 -1.124", "H -2.757 -1.855 0.530", "H -3.773 -0.362 -0.911", "H -0.999 -0.280 3.764", "H -2.168 -1.621 1.962", "H -1.125 -3.039 1.039"], "saddle 1": ["O 2.251 0.085 0.429", "Si 1.446 0.728 -0.829", "O 0.693 2.140 -0.610", "N 0.750 -0.336 -1.952", "Si -0.913 -0.643 -2.353", "N 2.913 1.402 -1.769", "Si 2.556 2.673 -3.051", "O -1.528 2.224 0.793", "P -1.643 0.798 1.251", "O -1.369 0.768 2.826", "O -3.159 0.339 1.071", "O -0.722 -0.174 0.551", "O 0.816 -1.928 1.673", "O -3.452 -2.084 2.113", "O -1.129 -1.799 3.609", "H 1.851 -0.670 0.924", "H -0.164 2.226 -0.092", "H 1.416 -0.937 -2.443", "H -0.948 -0.949 -3.809", "H -1.505 -1.812 -1.659", "H -1.732 0.562 -2.104", "H 3.421 0.614 -2.199", "H 1.319 2.253 -3.730", "H 2.427 3.952 -2.335", "H 3.719 2.657 -3.958", "H 3.588 1.791 -1.094", "H -1.287 -0.150 3.207", "H -3.326 -0.595 1.408", "H 0.121 -1.361 1.222", "H 0.858 -2.753 1.166", "H -3.337 -2.796 1.465", "H -2.647 -2.119 2.681", "H -0.330 -2.031 3.079", "H -0.954 -2.077 4.521"], "intermediate 1": ["O 1.631 0.543 0.728", "Si 0.613 0.925 -0.537", "O 0.099 2.507 -0.666", "N 0.312 -0.281 -1.754", "Si -1.272 -0.893 -2.154", "N 2.252 1.543 -1.491", "Si 2.951 3.110 -0.919", "O -1.946 2.369 1.455", "P -1.778 0.894 1.434", "O -1.120 0.374 2.778", "O -3.165 0.168 1.275", "O -0.878 0.369 0.290", "O 1.166 -2.516 0.058", "O -2.896 -2.413 1.509", "O -0.278 -2.102 2.332", "H 1.219 0.088 1.476", "H -0.674 2.735 -0.117", "H 0.974 -0.348 -2.526", "H -1.144 -1.506 -3.502", "H -1.737 -1.947 -1.221", "H -2.309 0.165 -2.226", "H 2.037 1.632 -2.492", "H 2.310 4.189 -1.692", "H 2.737 3.248 0.531", "H 4.401 3.063 -1.216", "H 2.954 0.795 -1.437", "H -0.752 -0.558 2.695", "H -3.117 -0.847 1.340", "H 0.942 -1.825 -0.604", "H 0.898 -3.352 -0.353", "H -2.874 -2.812 0.625", "H -1.960 -2.442 1.824", "H 0.278 -2.246 1.520", "H 0.126 -2.628 3.038"], "saddle 2": ["O -0.052 -1.163 -0.472", "Si -0.540 0.040 0.542", "O -2.077 0.541 0.324", "N 0.188 0.044 2.077", "Si 1.514 1.043 2.589", "N -1.872 -1.926 1.587", "Si -1.053 -3.458 1.381", "O 2.394 1.375 -1.548", "P 0.965 1.975 -1.366", "O 1.200 3.517 -1.100", "O 0.074 1.844 -2.554", "O 0.358 1.390 -0.065", "O -2.530 2.274 -1.698", "O 2.633 -1.088 -0.909", "O -0.860 -0.732 -3.001", "H -0.382 -1.114 -1.411", "H -2.243 1.236 -0.368", "H -0.155 -0.610 2.775", "H 1.182 2.490 2.596", "H 2.722 0.861 1.746", "H 1.837 0.627 3.977", "H -2.132 -1.692 2.548", "H -1.624 -4.523 2.251", "H -1.192 -3.881 -0.029", "H 0.375 -3.305 1.745", "H -2.715 -1.825 1.018", "H 1.778 3.730 -0.346", "H 2.530 0.384 -1.291", "H -2.638 3.203 -1.442", "H -1.643 2.227 -2.123", "H 1.688 -1.276 -0.684", "H 3.123 -1.189 -0.077", "H -0.520 0.192 -3.018", "H -0.334 -1.211 -3.659"], "the products' complex": ["O -1.400 -0.131 2.262", "Si -0.500 0.723 1.211", "O -1.321 1.775 0.273", "N 0.626 1.566 2.166", "Si 1.143 1.208 3.782", "N 1.148 0.628 -2.716", "Si 2.023 2.082 -2.054", "O 1.821 -1.604 -1.240", "P 0.838 -1.740 -0.116", "O -0.266 -2.753 -0.261", "O 1.577 -2.105 1.263", "O 0.208 -0.304 0.118", "O -2.328 -1.799 -1.817", "O -1.626 0.775 -2.218", "O -2.191 -2.611 1.647", "H -1.753 -1.034 2.028", "H -1.513 1.480 -0.654", "H 1.319 0.492 -3.721", "H 1.496 -0.226 3.930", "H 2.339 2.039 4.064", "H 0.101 1.517 4.796", "H 0.106 0.698 -2.592", "H 3.443 1.896 -2.410", "H 1.427 3.258 -2.715", "H 1.804 2.080 -0.600", "H -1.938 -0.165 -2.103", "H -1.597 -2.178 -1.267", "H 1.095 2.355 1.719", "H 2.368 -1.571 1.446", "H -3.115 -1.857 -1.255", "H 1.444 -0.261 -2.223", "H -3.049 -2.647 1.196", "H -1.518 -2.767 0.937", "H -2.212 1.178 -2.876"]}, "run_times": ["search by a learned potential (OrbMol-v2) plus a model of solvation (34 atoms): 807 s on 32 vCPUs (AMD EPYC).", "convergence of saddles, with the descents to their ends, by B3LYP-D4 in C-PCM water, in PySCF, 6 runs (34 atoms): 594 to 1,261 s each on 16 vCPUs (AMD EPYC, Intel Xeon).", "relaxation of the lowest candidates by B3LYP-D4 in C-PCM water, in PySCF, 3 runs (34 atoms): 618 to 802 s each on 16 vCPUs (AMD EPYC, Intel Xeon).", "vibrations by B3LYP-D4 in C-PCM water, in PySCF, 5 runs (34 atoms): 1,186 to 1,352 s each on 32 vCPUs (AMD EPYC).", "search by a learned potential (OrbMol-v2) plus a model of solvation, 3 runs (17 to 18 atoms): 182 to 428 s each on 16 vCPUs (AMD EPYC, Intel Xeon).", "relaxation of the lowest candidates by B3LYP-D4 in C-PCM water, in PySCF, 2 runs (17 to 18 atoms): 159 to 240 s each on 8 vCPUs (AMD EPYC, Intel Xeon).", "vibrations by B3LYP-D4 in C-PCM water, in PySCF, 3 runs (17 to 18 atoms): 153 to 286 s each on 16 vCPUs (AMD EPYC).", "relaxation of the lowest candidates by B3LYP-D4 in C-PCM water, in PySCF, 3 runs (7 to 17 atoms): 19 to 276 s each on 4 vCPUs (AMD EPYC).", "search by a learned potential (OrbMol-v2) plus a model of solvation, 2 runs (7 to 8 atoms): 22 to 161 s each on 4 vCPUs (AMD EPYC).", "vibrations by B3LYP-D4 in C-PCM water, in PySCF, 2 runs (7 to 8 atoms): 32 to 79 s each on 4 vCPUs (AMD EPYC).", "def2-TZVPD single points in PySCF, in four functionals in SMD water, and in ωB97M-V also in C-PCM and a vacuum, 5 runs (34 atoms): 977 to 1,103 s each on 8 vCPUs (AMD EPYC).", "def2-TZVPD single points in PySCF, in four functionals in SMD water, and in ωB97M-V also in C-PCM and a vacuum, 5 runs (7 to 18 atoms): 45 to 383 s each on 4 vCPUs (AMD EPYC)."]}